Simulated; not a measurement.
{"step": "Ru(Cp)* → Ru(cyclo[CCHCHCHCH])* + H*", "abbreviations": {"Cp": "cyclopentadienyl, C5H5"}, "face": "RuAl(100)", "about": "Part of a network of reactions for the thermal atomic layer deposition of RuAl on itself. The slab was cut from the crystal at rev-vdW-DF2's lattice (a = 2.993 Å), and is 8.8 Å thick, with its lowest 57% of atoms held and Al outermost. In rev-vdW-DF2 it had the lowest surface energy of 8 endings of 5 low-index faces that aren't polar, each in its smallest cell, at chemical potentials midway between those of the film's equilibria with its two neighbouring solids. In rev-vdW-DF2's tests of this slab with Cl, CO and an adatom, a finer k-mesh than the energies' moved an energy of adsorption by up to 0.02 eV (0.9%), a wider cell (where the site was the same) by 0.02 eV (0.9%), and more held layers by 0.02 eV (1.2%), where the percentages are of those energies' mean size.", "method": "Plane-wave PAW DFT in our DFT code. rev-vdW-DF2 made the structures and vibrations, from starts that learned potentials proposed, and r²SCAN+rVV10, optB88-vdW and RPBE are single points on those structures. optB88-vdW is close kin to rev-vdW-DF2, so their agreement shows little, and RPBE has no dispersion, so it binds large fragments too weakly. A star marks what is adsorbed. Each fragment is alone in its cell on a clean face, where a film that grows is crowded and rough. Energies are electronic, with no zero-point energy unless they say so. The slab is Al48Ru36, with its lowest 48 atoms held, in a cell of 1.07 nm² by 27.5 Å, with a dipole correction. Its k-mesh is 2×2 shifted for structures and 3×3 for energies, which are extrapolated from a Gaussian smearing of 0.2 eV. Each energy had a search for lower electronic states. rev-vdW-DF2's also tested for a magnet, and the other methods have spin only where it found one. Wavenumbers are with the slab held still, so by the reduced mass the stretch of a bond to one of its atoms is too low, by up to about half where that atom is much the lighter. Reactants and products are each at their lowest found, and apart, from runs that aren't among those timed here. Atoms count as bonded within 1.22 times the sum of their covalent radii plus 0.1 Å, and hollows of different stacking aren't told apart.", "search": "The learned potential PET-MAD began 18 scans and 40 guesses with the bonds half made, and refined the lowest, which it also tried at 24 other places. Another learned potential climbed from 32 copies of the lowest tops. DFT tried 2 of the lowest paths, and a lower one may exist. Moves between sites and conformers are taken to be faster than the step. One calculator jumped between all these structures, which is the likely cause of any warning on its trajectory's energy.", "known_errors": ["Against 15 barriers of small molecules on Ru, Rh, Ir and NiAl, derived from measurements (three are those of functionals that match molecular beams, one of them RPBE), the mean absolute error was 0.41 eV (46% of the mean size) in rev-vdW-DF2, 0.50 (55%) in r²SCAN+rVV10, 0.35 (39%) in optB88-vdW and 0.16 (18%) in RPBE. On average rev-vdW-DF2 put the 7 from the gas 0.56 eV (77%) too low, the 5 splittings on the surface 0.29 eV (31%) too low and the 3 recombinations 0.28 eV (22%) too high. In rev-vdW-DF2, 29 differences between them of over 0.2 eV (0.87 on average) were 58% off, and 86% had the right sign. So rev-vdW-DF2 missed our pass mark (0.2 eV and 25%, with differences under 50% off and 85% right in sign). RPBE met it. Trends between faces are barely tested. No measured case had a halogen, a precursor or a large ligand, or was on Mo or a silicide.", "In all 26 whole reactions that were checked against tabulated enthalpies (of metal halides, carbonyls and RuO₄), all four methods put the way from the gaseous precursor to the film too far uphill, by a mean 1.6 to 1.9 eV a molecule (47% to 57% of the mean size). Their spread doesn't show this error, and how it's shared among the steps is unknown.", "A random 162 steps were searched again on PET-MAD alone, about three times as hard and from another seed. In rev-vdW-DF2 its top was over 0.1 eV lower (about 14% of a typical barrier) in 24, and that much higher in 11. Only 10 of the lower ones were converged saddles that lead to the products, and those were at most 0.5 eV lower.", "As a test of the program alone, VASP made r²SCAN+rVV10 single points on the same structures for 1099 steps of smaller fragments without spin. Its barriers differed from our DFT code's by a mean 0.004 eV (0.6% of their mean size), and by at most 0.03."], "outcome": "The top is a saddle that was converged on DFT's forces, with a negative curvature along its mode. DFT relaxations from its two sides gave the structures before and after it. Those could stop at 0.05 eV/Å, so either may be a shelf and no true minimum.", "top_above_the_reactants_eV": {"rev-vdW-DF2": 2.27, "r²SCAN+rVV10": 2.35, "optB88-vdW": 2.35, "RPBE": 2.49, "range": "0.22 eV, 9% of their mean size (0.08 eV without RPBE)"}, "reaction_energy_eV": {"rev-vdW-DF2": 1.01, "r²SCAN+rVV10": 1.17, "optB88-vdW": 0.96, "RPBE": 1.12, "range": "0.21 eV, 20% of their mean size (0.21 eV without RPBE)", "signs": "agree"}, "rates": {"about": "By transition-state theory, at kT/h over the highest in free energy of the top and the two sides, with no tunnelling, diffusion or count of equivalent paths. Where two fragments meet, a constant is per site, and is to be multiplied by both coverages. The adsorbate's atoms vibrate harmonically on a rigid slab, with imaginary modes and those under 50 cm⁻¹ raised to that, which understates the entropy of what is loosely bound.", "°C": [200, 300, 400], "forward": {"rev-vdW-DF2_zero_point_change_to_the_top_eV": -0.2, "rev-vdW-DF2_prefactor_over_the_top_at_300_°C_per_s": "1.6e+12", "log10_rate_constant_per_s": {"rev-vdW-DF2": [-9.8, -5.9, -3.2], "r²SCAN+rVV10": [-10.7, -6.6, -3.8], "optB88-vdW": [-10.7, -6.7, -3.8], "RPBE": [-12.2, -7.9, -4.8], "range": [2.4, 2.0, 1.6], "range_without_RPBE": [0.9, 0.8, 0.6]}}, "backward": {"rev-vdW-DF2_zero_point_change_to_the_top_eV": -0.07, "rev-vdW-DF2_prefactor_over_the_top_at_300_°C_per_s": "1.1e+13", "log10_rate_constant_per_s": {"rev-vdW-DF2": [0.3, 2.6, 4.2], "r²SCAN+rVV10": [1.2, 3.3, 4.8], "optB88-vdW": [-1.1, 1.4, 3.2], "RPBE": [-0.9, 1.6, 3.4], "range": [2.3, 1.9, 1.6], "range_without_RPBE": [2.3, 1.9, 1.6]}}}, "in_rev-vdW-DF2": {"apart": {"Ru(Cp)*": "Ru to 4 Al and 1 Ru", "Ru(cyclo[CCHCHCHCH])*": "Ru to 4 Al and 1 Ru; C to 1 Al", "H*": "H to 1 Al"}, "along_the_path": {"before": {"eV_against_the_top_on_the_structures_mesh": -2.25, "parting_C8–H9_Å": 1.09, "bonded": "Ru to 4 Al and 1 Ru"}, "top": {"eV_against_the_top_on_the_structures_mesh": 0.0, "parting_C8–H9_Å": 1.77, "bonded": "Ru to 4 Al and 1 Ru; C to 1 Al; H to 1 Al"}, "after": {"eV_against_the_top_on_the_structures_mesh": -1.13, "parting_C8–H9_Å": 3.02, "bonded": "Ru to 4 Al and 1 Ru; C to 1 Al; H to 1 Ru"}}, "at_the_top": {"bonds_to_the_slab_Å": {"Ru1–Al(s)": [2.48, 2.52, 2.52, 2.53], "Ru1–Ru(s)": [2.97], "C8–Al(s)": [2.12], "H9–Al(s)": [1.84]}, "own_bonds_Å": {"Ru1–C2": 2.26, "Ru1–C4": 2.26, "C2–C4": 1.43, "Ru1–C6": 2.22, "C4–C6": 1.44, "Ru1–C8": 2.21, "C6–C8": 1.46, "Ru1–C10": 2.23, "C2–C10": 1.44, "C8–C10": 1.45}, "bader_charge_e": -2.29, "bader_charges_e": {"Ru1": -1.31, "C2": -0.1, "C4": -0.1, "C6": -0.12, "C8": -0.52, "C10": -0.12}, "work_function_eV": {"clean": 3.36, "with_it": 3.72}, "d_band_centre_of_the_bonded_atoms_when_clean_eV": -1.24, "largest_move_of_a_slab_atom_Å": 0.21, "wavenumbers_cm-1": "1372i 71 99 120 146 153 193 313 347 395 548 576 586 759 774 785 803 841 848 966 998 1030 1072 1142 1203 1254 1295 1349 1373 3098 3099 3133 3146", "structure_Å": "Ru1 0.00 0.00 1.58; C2 -0.59 0.60 3.68; H3 -0.09 1.36 4.28; C4 -0.30 -0.80 3.68; H5 0.46 -1.29 4.28; C6 -1.22 -1.43 2.77; H7 -1.27 -2.50 2.58; C8 -2.09 -0.43 2.17; H9 -3.44 -0.70 1.06; C10 -1.69 0.83 2.78; H11 -2.16 1.79 2.59; Ru(s) 0.07 0.00 -1.39; Al(s) -0.35 2.02 0.11; Al(s) 2.08 0.39 0.20; Al(s) -1.92 -0.39 0.06; Al(s) 0.46 -2.00 0.12"}}, "run_times": ["a search for a fragment's poses with the learned potential PET-MAD (95 atoms): 615 s on 16 vCPUs (AMD EPYC).", "a search for a step's saddles with the learned potential PET-MAD (95 atoms): 1,072 s on 16 vCPUs (AMD EPYC).", "rev-vdW-DF2 search for a saddle and its ends in our DFT code, with the learned potential PET-MAD choosing the steps (95 atoms): 925 s on 16 vCPUs (AMD EPYC).", "rev-vdW-DF2 relaxation of a slab in our DFT code (84 atoms): 28 s on 16 vCPUs (AMD EPYC).", "rev-vdW-DF2 single point on a slab in our DFT code, with a search for lower electronic states, 3 runs (84 to 95 atoms): 16 to 309 s each on 16 vCPUs (AMD EPYC).", "r²SCAN+rVV10 single point on a slab in our DFT code, with a search for lower electronic states, 2 runs (84 to 95 atoms): 105 to 168 s each on 16 vCPUs (AMD EPYC).", "optB88-vdW single point on a slab in our DFT code, with a search for lower electronic states, 2 runs (84 to 95 atoms): 30 to 63 s each on 16 vCPUs (AMD EPYC).", "RPBE single point on a slab in our DFT code, with a search for lower electronic states, 2 runs (84 to 95 atoms): 25 to 54 s each on 16 vCPUs (AMD EPYC).", "searches for saddles and their ends with a learned potential, and not DFT (95 atoms): 20 s on one shared H100.", "rev-vdW-DF2 force constants of an adsorbate by finite differences in our DFT code, 2 runs (95 atoms): 618 to 640 s each on 16 vCPUs (AMD EPYC)."]}